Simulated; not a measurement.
{"reaction": "TiCp2(OMe)2 → TiCp2(OMe) + OMe", "what": "Loss of OMe from bis(cyclopentadienyl)dimethoxotitanium as a radical, in the gas", "ligands": {"Cp": "cyclopentadienyl", "OMe": "methoxo"}, "about": "Each species is calculated as one uncharged molecule in vacuum, in its lowest form found, whatever its form in a real solid, liquid or vapour. Molecules are chosen to fill series, and some have never been made.", "series": ["Loss of OMe from MCp2(OMe)2 as a radical, in the gas", "Loss of X from TiCp2X2 as a radical, in the gas", "Loss of OMe from Ti(OMe)ₙCp₄₋ₙ as a radical, in the gas"], "method": {"program": "The DFT code, in Gaussian basis sets, with all electrons and scalar relativity (X2C).", "structures": "Shapes, conformers and spins were searched with the learned potential OrbMol-v2. The lowest few of each spin were then relaxed in PBE0-D3(BJ), which also gave the harmonic vibrations. That used x2c-TZVPPall on C and H, and the energies' basis on other atoms.", "energies": "Single points on those structures, each with a search for lower electronic states, in x2c-TZVPPall (quadruple zeta from K on) with added diffuse functions, and with no counterpoise correction. Open shells are unrestricted, and so is a singlet where that lowers it. Each species has the spin that is lowest in ωB97M-V, which is the main method. ωB97M(2) is a double hybrid. Its second-order term can fail badly for a partly filled d shell, above all in the first row.", "CCSD(T)": "On restricted Hartree–Fock orbitals, in x2c-TZVPPall, plus MP2's change on going to x2c-QZVPPall with added diffuse functions. Hf to Hg instead have cc-pwCVTZ-PP and cc-pwCVQZ-PP, with core potentials. The valence is correlated, with any shells just under it, and the rest is frozen. It isn't extrapolated to a complete basis.", "thermal_terms": "An ideal gas at 1 bar, of rigid rotors with PBE0-D3(BJ)'s unscaled harmonic vibrations. The entropy of modes under about 100 cm⁻¹ is damped by Grimme's formula. Only one conformer counts, so entropies and free energies of floppy molecules are rough. All the methods share these terms, and the spin–orbit shift.", "charges_and_bond_orders": "Intrinsic charges and spin populations come from the DFT code's own form of intrinsic atomic orbitals, and bond orders are Wiberg–Mayer indices in similar orbitals.", "spin_orbit_coupling": "Only degenerate radicals' first-order lowering is counted, from their PBE0 orbitals, or for a free atom from the DFT code's built-in PBE atom."}, "check_against_measurements": "This reaction counts as unchecked, as the check had too few cases like it. On 30 measured transition metals' bond enthalpies (nearly all to F, Cl or methyl, and none of them to Zr or Hf), ωB97M-V is off by a mean of 18 kJ/mol (4.8%), and passes the marks that were set beforehand.", "check_of_the_search": "Of 139 random reactions that were searched again, with 2.5 times the effort and other random starts, 0 of 263 species and 2 of 32 saddles came out over 4 kJ/mol lower. The largest fall in a barrier was 41 kJ/mol (13%). The reaction enthalpies moved by a mean of 0.1 kJ/mol (0.04%). That leaves out 1 whose repeat hadn't ended.", "doubts": ["Some of these results are doubtful; see the notes after them."], "products_less_reactants": {"enthalpy_at_298_K_kJ_per_mol": {"ωB97M-V": 258.7, "PBE0-D3(BJ)": 257.2, "r²SCAN-D4": 285.5, "ωB97M(2)": 294.6, "CCSD(T)": 300.6}, "agreement": "The 5 values agree on its sign. They span 43 kJ/mol, or 17% of ωB97M-V's.", "its_parts_kJ_per_mol": {"ωB97M-V electronic energy": 273.9, "spin–orbit shift": -0.8, "PBE0-D3(BJ) zero-point energy": -17.7, "heating to 298 K": 3.3}, "PBE0-D3(BJ)_entropy_at_298_K_J_per_mol_K": 193, "ωB97M-V_Gibbs_energy_at_1_bar_kJ_per_mol": {"298 K": 201, "500 K": 163, "700 K": 125}, "D3(BJ)_dispersion's_part_of_PBE0's_value_kJ_per_mol": 19.7}, "the_broken_bond_in_PBE0-D3(BJ)": {"ligand": "OMe", "distances_Å": {"Ti–O": 1.861}, "bond_order": 0.88, "relaxed_force_constant_N_per_m": 241, "ligand's_intrinsic_charge_e": -0.4, "ligand's_Bader_charge_e": -0.6, "electronic_energy_to_part_the_unrelaxed_fragments_kJ_per_mol": 345, "their_relaxation_afterwards_kJ_per_mol": {"the rest": -68, "the ligand": -4}}, "ceilings_on_the_rate": {"method": "A rough ceiling, as no path was searched: the equilibrium constant, times the rate at which the two products would rejoin if every collision of hard spheres 5 Å across did so, and at most kT/h. A barrier to rejoining, a change of spin or the need to line up makes the real rate lower, perhaps by powers of ten. It's the forward rate alone, in the high-pressure limit, so a small molecule at a reactor's pressure can be far slower, and a surface far faster. The rates aren't checked against measurements, and an error of 10 kJ/mol changes one 8-fold at 300 °C. The methods share their entropies, whose error can be tenfold too, and isn't in the spread.", "200 °C": {"log10_of_the_rate_per_s": {"ωB97M-V": -8.7, "PBE0-D3(BJ)": -8.5, "r²SCAN-D4": -11.6, "ωB97M(2)": -12.6, "CCSD(T)": -13.3}, "spread_across_methods_in_powers_of_ten": 4.8, "in_ωB97M-V": {"set_by": "the products' parting", "ΔH_kJ_per_mol": 258, "log10_of_the_prefactor_of_exp(−ΔH/RT)_per_s": 19.8}}, "300 °C": {"log10_of_the_rate_per_s": {"ωB97M-V": -3.8, "PBE0-D3(BJ)": -3.6, "r²SCAN-D4": -6.2, "ωB97M(2)": -7.0, "CCSD(T)": -7.6}, "spread_across_methods_in_powers_of_ten": 3.9, "in_ωB97M-V": {"set_by": "the products' parting", "ΔH_kJ_per_mol": 257, "log10_of_the_prefactor_of_exp(−ΔH/RT)_per_s": 19.6}}, "400 °C": {"log10_of_the_rate_per_s": {"ωB97M-V": -0.3, "PBE0-D3(BJ)": -0.2, "r²SCAN-D4": -2.4, "ωB97M(2)": -3.1, "CCSD(T)": -3.6}, "spread_across_methods_in_powers_of_ten": 3.4, "in_ωB97M-V": {"set_by": "the products' parting", "ΔH_kJ_per_mol": 256, "log10_of_the_prefactor_of_exp(−ΔH/RT)_per_s": 19.5}}}, "species": [{"species": "TiCp2(OMe)2", "name": "bis(cyclopentadienyl)dimethoxotitanium", "formula": "C12H16O2Ti", "spin": "singlet", "starts_relaxed": {"by the learned potential": 32, "by DFT, until clearly higher": 1}, "in_PBE0-D3(BJ)": {"bonds_to_the_centre": [{"ligand": "Cp", "count": 2, "binds": "by 5 of its 5 possible donor atoms", "distances_Å": {"Ti–C": [2.417, 2.419, 2.422, 2.424, 2.43]}, "sum_of_those_bonds'_orders": 1.16, "ligand's_intrinsic_charge_e": -0.29}, {"ligand": "OMe", "count": 2, "distances_Å": {"Ti–O": 1.861}, "bond_order": 0.88, "relaxed_force_constant_N_per_m": 241, "ligand's_intrinsic_charge_e": -0.4}], "angles_degrees": {"Cp–Ti–Cp": [130], "Cp–Ti–O": [104, 110], "O–Ti–O": [94]}, "centre's_charge_e": {"intrinsic": 1.38, "Bader": 2.05}, "dipole_moment_D": 0.66, "highest_filled_level_eV": -6.13, "orbital_gap_eV": 4.96, "zero_point_energy_kJ_per_mol": 667.0, "entropy_at_298_K_J_per_mol_K": 511, "strongest_harmonic_infrared_bands_[cm⁻¹,km/mol]": [[824, 298], [1128, 130], [1144, 203], [1187, 115], [2981, 217]], "atoms_Å": "Ti 0.000 0.000 0.000; C 1.365 -0.636 -1.897; C 2.092 0.334 -1.191; C 1.371 1.547 -1.252; C 0.215 1.323 -2.021; C 0.202 -0.026 -2.411; H 1.615 -1.682 -1.980; H 3.030 0.180 -0.685; H 1.659 2.487 -0.809; H -0.550 2.054 -2.227; H -0.585 -0.526 -2.950; C -0.528 -0.114 2.358; C 0.543 -0.996 2.143; C 1.660 -0.242 1.740; C 1.282 1.120 1.734; C -0.068 1.196 2.105; H -1.540 -0.388 2.607; H 0.510 -2.070 2.223; H 2.633 -0.638 1.501; H 1.919 1.952 1.481; H -0.671 2.089 2.131; C -2.688 0.618 -1.013; O -1.709 0.737 -0.037; H -2.740 -0.401 -1.419; H -3.665 0.864 -0.583; H -2.518 1.299 -1.857; C -1.579 -2.456 0.327; O -0.596 -1.732 -0.334; H -1.208 -2.903 1.259; H -1.926 -3.272 -0.316; H -2.444 -1.831 0.584"}}, {"species": "TiCp2(OMe)", "name": "bis(cyclopentadienyl)(methoxo)titanium", "formula": "C11H13OTi", "spin": "doublet", "⟨S²⟩_in_ωB97M-V": 0.754, "starts_relaxed": {"by the learned potential": 32, "by DFT, until clearly higher": 3}, "in_PBE0-D3(BJ)": {"bonds_to_the_centre": [{"ligand": "Cp", "count": 1, "binds": "by 5 of its 5 possible donor atoms", "distances_Å": {"Ti–C": [2.363, 2.366, 2.367, 2.387, 2.388]}, "sum_of_those_bonds'_orders": 1.16, "ligand's_intrinsic_charge_e": -0.39}, {"ligand": "Cp", "count": 1, "binds": "by 5 of its 5 possible donor atoms", "distances_Å": {"Ti–C": [2.369, 2.372, 2.379, 2.412, 2.413]}, "sum_of_those_bonds'_orders": 1.11, "ligand's_intrinsic_charge_e": -0.4}, {"ligand": "OMe", "count": 1, "distances_Å": {"Ti–O": 1.838}, "bond_order": 0.91, "relaxed_force_constant_N_per_m": 281, "ligand's_intrinsic_charge_e": -0.41}], "angles_degrees": {"Cp–Ti–Cp": [136], "Cp–Ti–O": [112]}, "centre's_charge_e": {"intrinsic": 1.2, "Bader": 1.72}, "centre's_intrinsic_spin_population": 1.03, "dipole_moment_D": 0.71, "highest_filled_level_eV": -5.19, "orbital_gap_eV": 4.36, "zero_point_energy_kJ_per_mol": 553.8, "entropy_at_298_K_J_per_mol_K": 470, "strongest_harmonic_infrared_bands_[cm⁻¹,km/mol]": [[538, 88], [808, 171], [816, 122], [1207, 362], [2973, 136]], "atoms_Å": "Ti 0.000 0.000 0.000; C -0.110 -2.166 -0.946; C -0.683 -1.272 -1.875; C -1.860 -0.751 -1.297; C -2.000 -1.304 -0.012; C -0.910 -2.170 0.217; H 0.796 -2.732 -1.089; H -0.301 -1.043 -2.858; H -2.511 -0.016 -1.745; H -2.777 -1.067 0.698; H -0.734 -2.751 1.110; C 1.736 1.462 0.677; C 2.008 1.081 -0.653; C 2.304 -0.300 -0.651; C 2.185 -0.772 0.668; C 1.826 0.317 1.492; H 1.426 2.442 1.001; H 2.011 1.731 -1.515; H 2.547 -0.894 -1.519; H 2.322 -1.792 0.992; H 1.654 0.278 2.557; C -2.321 1.923 0.701; O -1.054 1.394 0.566; H -2.386 2.902 0.210; H -2.570 2.068 1.760; H -3.096 1.279 0.262"}}, {"species": "OMe", "name": "methoxyl radical", "formula": "CH3O", "smiles": "C[O]", "spin": "doublet", "⟨S²⟩_in_ωB97M-V": 0.754}], "notes_on_the_results": {"doubts": ["ωB97M-V's reaction energy is 42 kJ/mol below CCSD(T)'s 316 (both electronic), so the main value is unsure."]}, "run_times": ["search over shapes, conformers and spins, with the learned potential OrbMol-v2, 3 runs (5 to 31 atoms): 16 to 389 s each on 4 vCPUs (AMD EPYC).", "PBE0-D3(BJ) relaxations and vibrations, in the DFT code, 2 runs (26 to 31 atoms): 434 to 893 s each on 16 vCPUs (AMD EPYC).", "single points in four functionals, with PBE0's charges and bond orders, in the DFT code, 2 runs (26 to 31 atoms): 247 to 355 s each on 16 vCPUs (AMD EPYC).", "PBE0-D3(BJ) relaxations and vibrations, in the DFT code (5 atoms): 26 s on 4 vCPUs (AMD EPYC).", "single points in four functionals, with PBE0's charges and bond orders, in the DFT code (5 atoms): 17 s on 4 vCPUs (AMD EPYC).", "CCSD(T) in a triple-zeta basis, and MP2 in a quadruple-zeta one, in the DFT code, 2 runs (26 to 31 atoms): 106 to 204 s each on one H200.", "CCSD(T) in a triple-zeta basis, and MP2 in a quadruple-zeta one, in the DFT code (5 atoms): 16 s on 4 vCPUs (AMD EPYC).", "PBE0-D3(BJ) single points of the two unrelaxed fragments, in the DFT code (26 atoms): 56 s on 8 vCPUs (AMD EPYC)."]}